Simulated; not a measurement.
{"formula": "CePd2Sn4", "space_group": "Cmcm", "property": "Bader charges", "method": {"name": "r²SCAN, with Bader's analysis of the density", "program": "our DFT code", "known_error": "In our tests on over 100 crystals, our DFT code's and VASP's mean charges of an element differed by 0.01 e in the median, and by about 0.3 e at most, in perchlorates, where our DFT code's match a calculation with all the electrons."}, "notes": ["Sites are numbered by element in the order of the structure's list, and are given only where an element's atoms differ by 0.05 e or more.", "A Bader charge is not an oxidation state: in a salt it's usually smaller, and in an alloy it also counts how the atoms share the space.", "Our own script averages the atoms' charges, and gives any maximum of the density on a bond between two like atoms of a non-metal or metalloid to those atoms.", "Electrons between the atoms, as in an electride, count as an atom's unless the density has a maximum there.", "The values leave out spin–orbit coupling.", "The remaining notes are on the crystal's structure and ground state.", "r²SCAN leaves the 4f electron of trivalent Ce at the Fermi level, which can make an insulator a metal. A partly filled 4f shell has several states in r²SCAN, and a calculation can end in one that is up to 0.1 eV per atom above the lowest. r²SCAN puts grey tin, the reference for Sn, about 0.1 eV per atom too far below white tin, the metal (against the real difference in Mehl et al., arXiv:2010.07168). So a metal's formation energy can be about 0.1 eV too high for each Sn atom, as our fit to measured intermetallics also finds, with a wide scatter. That changes its energy above the hull only where elemental Sn is a competing phase.", "r²SCAN can give a metal moments that are too large, or that the real one lacks, and can choose the wrong order."], "caution": "The crystal's structure or ground state is in some doubt; see the notes after the results.", "values": {"mean_charges_e": {"Ce": 1.41, "Pd": -0.75, "Sn": 0.02}, "charges_of_unlike_sites_e": {"Sn1": -0.32, "Sn2": 0.36}, "mean_basin_volumes_Å3": {"Ce": 23.1, "Pd": 20.2, "Sn": 24.4}}, "structure": {"cell": {"a": 16.461, "b": 6.342, "c": 6.168}, "sites": [["Ce", "4c", 0, 0.2305, 0.25], ["Pd", "8e", 0.171, 0, 0], ["Sn", "8g", 0.0872, 0.722, 0.25], ["Sn", "8g", 0.2013, 0.349, 0.25]], "relaxed_in": "r²SCAN", "starting_structure": "a calculated one from the Materials Project"}, "ground_state": {"method": "r²SCAN", "program": "our DFT code", "energy_above_hull_meV_per_atom": 3, "magnetic_order": "ferromagnetic", "kind_of_order_is_decided_in_this_method": false}, "notes_on_the_results": {"notes": ["The remaining notes are on the crystal's structure and ground state.", "The magnetic order is undecided, since the lowest states are too close to rank with confidence.", "A distortion to a lower symmetry strains the crystal by up to 0.2% and shifts atoms by up to 0.01 Å, which is averaged out in the structure that is given."]}, "run_times": {"this_property": ["Our DFT code, r²SCAN single point with Bader charges, with its SCF unconverged (28 atoms, 144 k-points, spin-polarised): 23 min on 16 vCPUs (AMD EPYC).", "Our DFT code, r²SCAN single point with Bader charges (28 atoms, 144 k-points, spin-polarised): 35 min on 32 vCPUs (AMD EPYC).", "Together these used 25 vCPU-hours."]}}